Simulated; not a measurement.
{"formula": "Ba2I3Br", "space_group": "C2/m", "property": "effective masses", "method": {"name": "r²SCAN+rVV10 without spin–orbit coupling or phonons, as the bare bands' conductivity masses, averaged over each edge's carriers at 300 K", "program": "The DFT code and BoltzTraP2 26.3.1", "known_error": "We have no test on bands as narrow as its holes', whose masses depend strongly on the functional, and whose real carriers often hop as small polarons, while in our tests the electrons' masses of 12 semiconductors were 8% off HSE06's."}, "notes": ["A carrier's mass is the harmonic mean over directions.", "The distance to the next band is the least at one k-point, among the states within 0.1 eV of the edge.", "Spin–orbit coupling on its heavy atoms can change the masses markedly.", "Coordinates of k are in the reciprocal axes of the conventional cell.", "The remaining notes are on the crystal's structure and ground state.", "The gap of a halide in r²SCAN+rVV10 is typically 25 to 35% too narrow, by our tests.", "With spin–orbit coupling a gap in r²SCAN+rVV10 is usually too narrow, so it needn't be nearer the real one than the gap without."], "caution": "Some of these results are doubtful; see the notes after them.", "values": {"electron_mass_mₑ": 1.3, "electron_masses_by_direction_mₑ": {"along b": 0.95, "at 2° from c": 1.1, "at 2° from the normal to the bc plane": 2.6}, "electron_density_of_states_mass_mₑ": 1.2, "effective_density_of_conduction_states_at_300_K_per_cm3": 3.2e+19, "conduction_bottom_at": "zone-boundary point k = (1, 0, 0)", "distance_to_the_next_conduction_band_eV": 0.31, "hole_mass_mₑ": 4.0, "hole_masses_by_direction_mₑ": {"along a": 2.7, "along b": 2.9, "normal to the ab plane": 32}, "hole_density_of_states_mass_mₑ": 3.8, "effective_density_of_valence_states_at_300_K_per_cm3": 1.8e+20, "valence_top_at": "zone-boundary point k = (0, 0, 0.5)", "distance_to_the_next_valence_band_eV": 0.05}, "structure": {"cell": {"a": 19.094, "b": 5.235, "c": 12.209, "beta": 113.02}, "sites": [["Ba", "4i", 0.1109, 0, 0.4151], ["Ba", "4i", 0.3598, 0, 0.166], ["I", "4i", 0.162, 0, 0.0283], ["I", "4i", 0.2885, 0, 0.3958], ["I", "4i", 0.4466, 0, 0.7836], ["Br", "4i", 0.0722, 0, 0.6578]], "relaxed_in": "r²SCAN+rVV10", "starting_structure": "a calculated one from the Alexandria database"}, "ground_state": {"method": "r²SCAN+rVV10", "program": "dft", "energy_above_hull_meV_per_atom": 78, "magnetic_order": "none"}, "notes_on_the_results": {"notes": ["With spin–orbit coupling the valence top is at Γ, so the holes' masses may differ from these."]}, "run_times": {"this_property": ["r²SCAN+rVV10 single point with band energies, 5 runs (12 atoms, 20 k-points): from 11 s (bands at 35 k-points) to 46 s (bands at 320 k-points) on 16 vCPUs, summing to 2.5 min.", "r²SCAN+rVV10 single point with band energies (12 atoms, 20 k-points, bands at 1 k-point): 20 s on 4 vCPUs (Intel Xeon).", "BoltzTraP2, band interpolation and Boltzmann transport (12 atoms, 9 bands, 466 irreducible k-points): 6 s on 4 vCPUs (Intel Xeon).", "Together these used 43 vCPU-minutes."]}}